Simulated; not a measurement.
{"molecule": "PbMe2", "what": "The cross section and rate for the ionisation of dimethyllead by electrons, with its polarisability, in the gas", "formula": "C2H6Pb", "ligands": {"Me": "methyl"}, "about": "Each species is calculated as one molecule in vacuum, in its lowest form found. Molecules are chosen to fill series, and some have never been made.", "series": ["The ions of MMe2, in the gas", "The ions of PbX2, in the gas", "The ions of PbMeₙ, in the gas"], "method": {"structure": "The lowest form found of the neutral, a singlet, from starts that the learned potential OrbMol-v2 proposed. It was relaxed in ωB97X-D3(BJ), in PySCF.", "cross_section": "The binary-encounter-Bethe (BEB) model of Kim and Rudd (Phys. Rev. A 50, 3954), a formula with no fitted constant, on the binding and kinetic energies of Hartree–Fock orbitals from PySCF 2.15.1. Those are in def2-TZVP. The level with the largest share (94%) of the orbital that ωB97X-D3(BJ)'s ion lacks is moved to ωB97M-V's vertical ionisation energy, as is any that lies above that, and the others keep Hartree–Fock's energies, which are often too deep. The rates depend strongly on those levels, so they're rougher than the peak. It's the total over all the ions that a collision gives, but leaves out excitation followed by autoionisation. Orbitals of like energies are listed together. Atoms beyond Ne have that basis uncontracted, and SBKJC core potentials, after Huo and Kim (Chem. Phys. Lett. 319, 576). Ionisation from those cores is left out. Pb's 5d shell would add 13% to PbF2's peak.", "on_G₀W₀'s_levels": "The same sum, on ωB97X-D3(BJ)'s orbitals in that basis, with their binding energies from PySCF's G₀W₀ (density-fitted, by analytic continuation), and with no level moved. Each estimates a band of the photoelectron spectrum, without spin–orbit coupling, though beyond about 20 eV a real band often breaks up into satellites. Levels that DFT puts deeper than 40 eV only keep DFT's energies, and are marked so. A level's make-up is Löwdin's, in the free atoms' orbitals.", "dipole_and_polarisability": "ωB97M-V without its VV10 term, in PySCF, with all electrons in x2c-TZVPPall and diffuse functions. The polarisability is the electronic part alone, from the dipole in small static fields."}, "checks_against_measurements": ["On 13 measured peak cross sections of main-group molecules (etchants, CO2 and halides of Si, Ga, Ge and Sn), BEB on Hartree–Fock's levels is off by a mean of 1.54 Å² (20.6%), and it misses the limits that were set beforehand (20% in values, 50% in their differences, and 85% of those with the right sign). Its mean signed error is -9.8%, and its largest is 3.71 Å². Its differences between related molecules are 38% off, and 10 of the 11 that are clearly not zero have the right sign. On those 13, BEB on G₀W₀'s levels is off by 22.7%, and misses the limits too. On 7 more (alcohols, oxides of nitrogen and C2H2), which are too few to judge, the two are off by 12.5% and 20.6%, or 16.1% and 19.5% with a rough value for SiMe4.", "The rates, and the cross sections away from the peak, aren't checked.", "On 240 measured photoelectron bands up to 20 eV, of 50 small closed-shell molecules with no metal (matched in order), G₀W₀ is off by a mean of 0.24 eV (1.6%) and at most 1.0 eV, which passes the limit of 3% that was set beforehand. On 58 measured first bands of closed shells, many with heavy atoms, G₀W₀ is off by a mean of 0.15 eV (1.3%) and at most 0.5 eV, which passes the limit of 3% that was set beforehand. Radicals' aren't checked.", "On 16 measured polarisabilities (of hydrides, halides, three metallocenes and OsO4), ωB97M-V is off by a mean of 0.31 Å³ (3.6%), which passes the limit of 6% that was set beforehand, as do its trends. It had no case like this one, so this counts as unchecked."], "vertical_ionisation_energy_eV": {"ωB97M-V": 7.99, "PBE0-D3(BJ)": 7.91, "r²SCAN-D4": 7.85, "B2GP-PLYP-D3(BJ)": 8.0, "CCSD(T)": 8.06}, "Hartree–Fock_orbitals_[binding_eV,kinetic_eV,electrons]": [[8.0, 17.8, 2, "moved to the ionisation energy"], [9.6, 23.9, 2], [14.3, 25.9, 4], [14.7, 24.3, 4], [16.2, 13.2, 2], [24.4, 33.0, 2], [25.0, 30.3, 2], [304.6, 435.9, 4]], "BEB_cross_section_Å²": {"8 eV": 0.0024, "10 eV": 0.71, "12 eV": 1.64, "15 eV": 2.89, "20 eV": 5.51, "30 eV": 8.72, "50 eV": 10.8, "70 eV": 10.9, "100 eV": 10.1, "200 eV": 7.58, "500 eV": 4.24, "1000 eV": 2.52}, "its_peak": {"eV": 60, "Å²": 10.9}, "BEB_rate_coefficient_for_Maxwellian_electrons_m³_per_s": {"kT = 2 eV": {"value": 8.2e-16, "with_the_methods'_highest_and_lowest_ionisation_energies": [7.9e-16, 8.8e-16]}, "kT = 3 eV": {"value": 4.6e-15, "with_the_methods'_highest_and_lowest_ionisation_energies": [4.5e-15, 4.9e-15]}, "kT = 5 eV": {"value": 2.3e-14, "with_the_methods'_highest_and_lowest_ionisation_energies": [2.2e-14, 2.3e-14]}, "kT = 10 eV": {"value": 9.4e-14, "with_the_methods'_highest_and_lowest_ionisation_energies": [9.3e-14, 9.6e-14]}}, "on_G₀W₀'s_levels": {"G₀W₀_levels_[binding_eV,kinetic_eV,electrons,make-up]": [[8.1, 19.5, 2, "39% Pb 6p, 36% C 2p"], [9.3, 24.6, 2, "70% C 2p, 21% Pb 6p"], [13.4, 26.3, 4, "58% C 2p, 39% H 1s"], [13.8, 24.6, 4, "58% C 2p, 37% H 1s"], [15.3, 13.5, 2, "61% Pb 6s, 32% C 2p"], [21.3, 33.9, 2, "52% C 2s, 41% H 1s"], [21.9, 30.2, 2, "50% C 2s, 38% H 1s"], [278.6, 435.5, 4, "99% C 1s", "DFT's"]], "BEB_cross_section_Å²": {"10 eV": 0.694, "12 eV": 1.62, "15 eV": 3.13, "20 eV": 6.0, "30 eV": 9.51, "50 eV": 11.7, "70 eV": 11.7, "100 eV": 10.9, "200 eV": 8.09, "500 eV": 4.52, "1000 eV": 2.69}, "its_peak": {"eV": 60, "Å²": 11.8}, "BEB_rate_coefficient_for_Maxwellian_electrons_m³_per_s": {"kT = 2 eV": 8.1e-16, "kT = 3 eV": 4.8e-15, "kT = 5 eV": 2.4e-14, "kT = 10 eV": 1e-13}, "agreement": "Its first level, at 8.11 eV, is 1% above ωB97M-V's vertical ionisation energy without its spin–orbit shift. Its peak is 8% above that on Hartree–Fock's levels, and its rate at kT = 3 eV is 3% above theirs."}, "in_ωB97M-V": {"dipole_moment_D": 0.63, "mean_polarisability_Å³": 11.6}, "atoms_in_ωB97X-D3(BJ)_Å": "Pb 0.000 0.000 0.000; C 1.476 0.603 -1.607; H 1.064 0.522 -2.614; H 2.364 -0.031 -1.530; H 1.794 1.635 -1.431; C 1.511 0.438 1.628; H 1.123 0.248 2.630; H 2.399 -0.179 1.464; H 1.821 1.484 1.555", "run_times": ["ωB97X-D3(BJ) relaxations of a neutral species, with its vibrations, and its single points in four functionals and with spin–orbit coupling, and its ions at that structure, its Hartree–Fock orbitals and its dipole in small fields, in PySCF (9 atoms): 661 s on 4 vCPUs (AMD EPYC).", "ωB97X-D3(BJ) single points of a neutral and its cation, with the neutral's Hartree–Fock orbitals and G0W0 levels, in PySCF (9 atoms): 26 s on 4 vCPUs (AMD EPYC)."]}